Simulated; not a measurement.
{"formula": "Ba3Mg2Ag4", "space_group": "C2/m", "property": "orbital make-up of the electronic states", "method": {"name": "r²SCAN, with Löwdin's projections of the states", "program": "our DFT code", "known_error": "In our tests on 61 crystals, our DFT code and VASP agreed within 0.05 eV on a centre and 1 point on a share nine times in ten, but another choice of orbitals often changes a share by 10 to 60% of itself, and typically moves a centre by 0.1 eV, or by 0.3 for an early metal's d and 0.7 for a metal's p."}, "notes": ["Our DFT code projects the states on free atoms' orbitals, made orthogonal by Löwdin's method, and our own script averages over energy, so counts and shares are approximate.", "A shell's centre is the mean energy of the middle 80% of its filled states, over all its element's atoms, and its marks are the means around their 10% and 90% points. Its count includes its share of the bonds, so a formally empty shell has one too.", "Energies are from the Fermi level, and states are counted down to −12 eV, or −17 for Ba 5p. A shell may have gaps between its marks, so its centre is a mean and needn't be a level. Weight in a distant band can pull a mark far out, and the centre too.", "Densities of states are of both spins, and are converged to about 5%, except beside narrow peaks and in dips. Those at the Fermi level are averaged over about 0.1 eV, so beside a steep edge they take in its tail.", "The empty d shell of Ba is projected on for the shares, and not for the counts.", "The d shell of Ba is wide enough to take in part of the neighbours' states, so its weight at the Fermi level can be too high.", "These states are calculated without spin–orbit coupling, which would split Ba 5p."], "caution": "Some of these results are doubtful; see the notes after them.", "values": {"filled_shells": {"Ba 5p": {"electrons_per_atom": 6.0, "centre_eV": -14.29, "lower_mark_eV": -14.6, "upper_mark_eV": -14.0}, "Ag 4d": {"electrons_per_atom": 9.9, "centre_eV": -5.01, "lower_mark_eV": -5.4, "upper_mark_eV": -4.6}}, "states_at_the_fermi_level_per_eV_per_atom": 0.7, "mean_states_per_eV_per_atom_in_ranges_from_the_fermi_level": {"−1.5 to 0 eV": 0.4, "−0.3 to 0 eV": 0.57, "0 to 0.3 eV": 0.74, "0 to 1.5 eV": 0.85}, "shares_at_the_fermi_level_percent": {"Ba 5d": 51, "Ag 4d": 2, "the rest": 47}, "states_at_the_fermi_level_per_eV_per_atom_of_its_element": {"Ba 5d": 1.08, "Ag 4d": 0.031}}, "structure": {"cell": {"a": 12.591, "b": 4.879, "c": 9.642, "beta": 110.61}, "sites": [["Ba", "2a", 0, 0, 0], ["Ba", "4i", 0.3717, 0, 0.3023], ["Mg", "4i", 0.322, 0, 0.6511], ["Ag", "4i", 0.0921, 0, 0.4255], ["Ag", "4i", 0.2753, 0, 0.9303]], "relaxed_in": "r²SCAN", "starting_structure": "a calculated one from the Alexandria database"}, "ground_state": {"method": "r²SCAN", "program": "our DFT code", "energy_above_hull_meV_per_atom": 34, "magnetic_order": "none"}, "notes_on_the_results": {"notes": ["Within 1.5 eV of the Fermi level the density of states, per eV and atom and averaged over about 0.1 eV, is highest (1.13) at +0.80 eV. Within 1.5 eV of the Fermi level it is lowest (0.27) at the lower end of that range.", "The rest of the states lies in shells that aren't named, such as most elements' outer s, or in no orbital, as between the atoms. At the Fermi level it is so large that the named shells are a poor description. Most metals' empty p shells aren't projected on, so their neighbours' counts and shares take in part of that weight."]}, "run_times": {"this_property": ["Our DFT code, r²SCAN single point with density of states, 2 runs (9 atoms, 256 k-points, 1,800-point k-mesh for the density of states): 61 to 68 s each on 16 vCPUs (AMD EPYC).", "Of these, the runs added for the analysis of the shells (methods run: r²SCAN) used 18 vCPU-minutes.", "Of these, the runs added for the analysis of the Fermi level (methods run: r²SCAN) used 16 vCPU-minutes.", "A calculation may also rest on runs that weren't added for it."]}}